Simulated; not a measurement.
{"formula": "GeIrSe", "space_group": "P2_1", "property": "elastic stiffness", "method": {"name": "r²SCAN, from the stresses under strains of about 1% with the atoms relaxed, at 0 K", "program": "dft", "known_error": "In our tests of r²SCAN on semiconductors and insulators without moments, the bulk modulus was typically 6% from the measured one (167 crystals), and the shear modulus 4%, mostly too high (57)."}, "notes": ["The constants are the independent ones, in Voigt's notation, with x along a and y in the plane of a and b.", "The first three moduli are a polycrystal's, as Hill's means of Reuss's and Voigt's bounds, and they give the sound speeds and the Debye temperature. The hydrostatic bulk modulus is a single crystal's, in the limit of zero pressure. The minimum conductivity is Cahill's estimate of what vibrations alone would carry in the same solid fully disordered, at high temperature, and isn't the crystal's.", "An elastically stable crystal can still have unstable vibrations.", "The values leave out spin–orbit coupling.", "The remaining notes are on the crystal's structure and ground state.", "With spin–orbit coupling a gap in r²SCAN is usually too narrow, so it needn't be nearer the real one than the gap without."], "values": {"bulk_modulus_GPa": 147, "shear_modulus_GPa": 92.8, "young_modulus_GPa": 230, "poisson_ratio": 0.24, "elastically_stable": true, "elastic_constants_GPa": {"C11": 267, "C12": 78.5, "C13": 78.0, "C22": 319, "C23": 74.1, "C33": 282, "C44": 84.9, "C55": 81.6, "C66": 99.8, "C15": 15.5, "C25": -18.4, "C35": -18.6, "C46": -22.4}, "density_g_per_cm3": 10.5, "hydrostatic_bulk_modulus_GPa": 147, "bulk_modulus_bounds_GPa": [147, 148], "shear_modulus_bounds_GPa": [90.0, 95.7], "universal_anisotropy_index": 0.33, "bulk_over_shear_modulus": 1.58, "young_moduli_along_x_y_z_GPa": [227, 281, 246], "linear_compressibilities_along_x_y_z_per_TPa": [2.43, 2.01, 2.38], "longitudinal_sound_speed_km_per_s": 5.07, "transverse_sound_speed_km_per_s": 2.97, "mean_sound_speed_km_per_s": 3.29, "debye_temperature_K": 373, "minimum_lattice_thermal_conductivity_W_per_m_K": 0.89}, "structure": {"cell": {"a": 6.167, "b": 6.13, "c": 6.267, "beta": 113.92}, "sites": [["Ge", "2a", 0.1481, 0, 0.1285], ["Ge", "2a", 0.345, 0.494, 0.4279], ["Ir", "2a", 0.2708, 0.139, 0.5432], ["Ir", "2a", 0.2771, 0.64, 0.0442], ["Se", "2a", 0.1539, 0.7529, 0.6243], ["Se", "2a", 0.3368, 0.2591, 0.9382]], "relaxed_in": "r²SCAN", "starting_structure": "a calculated one from the Alexandria database"}, "ground_state": {"method": "r²SCAN", "program": "dft", "energy_above_hull_meV_per_atom": 43, "magnetic_order": "none"}, "notes_on_the_results": {"notes": ["The remaining notes are on the crystal's structure and ground state.", "The crystal lies 43 meV per atom above another structure of this formula, one built by analogy with a form of IrGeAs, in space group P2_1/c.", "At its size, the gap in r²SCAN is typically 20 to 40% too narrow, by our tests, and can be under half the real one."]}, "run_times": {"this_property": ["r²SCAN relaxation in a fixed cell for the elastic constants, 8 runs (12 atoms, 96 k-points): from 19 s to 34 s (both of those: 6 steps) on 16 vCPUs (AMD EPYC), summing to 3.6 min."]}}